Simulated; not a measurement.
{"formula": "PtGe", "space_group": "Pnma", "property": "relaxed structure and ground state", "method": {"name": "optB86b-vdW", "program": "VASP 6.6.1", "in_general": "The crystal is relaxed with density functional theory in VASP, a plane-wave PAW code, using optB86b-vdW, a nonlocal van der Waals functional, with spin. DFT starts from a learned potential's guess (PET-MAD or PET-OMat) where that lies near the starting structure, and from the starting structure too where the guess goes far. A few collinear magnetic orders are tried wherever a moment survives, and the relaxation keeps the starting symmetry unless such an order lowers it. All this is at 0 K, for perfectly ordered crystals, without zero-point energy, spin–orbit coupling or a Hubbard U. VASP gives the energies, forces and stresses, and our own optimiser moves the atoms and the cell, with the stress corrected for the finite cutoff."}, "values": {"volume_Å3_per_atom": 16.55, "density_g_per_cm3": 13.43, "formation_energy_eV_per_atom": -0.463, "band_gap_eV": 0.0, "magnetic_order": "none"}, "structure": {"cell": {"a": 5.795, "b": 3.728, "c": 6.129}, "sites": [["Pt", "4c", -0.0002, 0.25, 0.1922], ["Ge", "4c", 0.3135, 0.25, 0.9117]], "relaxed_in": "optB86b-vdW", "starting_structure": "a measured one from the Crystallography Open Database", "before_relaxation": {"space_group": "Pnma", "cell": {"a": 5.719, "b": 3.697, "c": 6.084}, "sites": [["Pt", "4c", 0.0005, 0.25, 0.1908], ["Ge", "4c", 0.315, 0.25, 0.91]]}}, "measured": ["Measured at an unlisted temperature: a = 5.719 Å, b = 3.697 Å and c = 6.084 Å (Graeber et al., Acta Crystallographica B 29, 1991, 1973; COD 2107071). The relaxed volume is 2.9% larger. In the measured cell, the relaxed fractional coordinates put every atom within 0.02 Å of its measured place."], "notes_on_the_results": {"notes": ["Relaxed PtGe: space group Pnma, 8 atoms in the primitive cell, 16.55 Å³ per atom, 13.43 g/cm³", "Neighbours: Pt has 6 Ge at 2.50 to 2.68 Å and 4 Pt (2 at 2.98 and 2 at 3.00 Å). Ge has 6 Pt at 2.50 to 2.68 Å. The shortest Ge–Ge distance is 3.05 Å.", "Formation energy: −0.463 eV per atom, from fcc Pt (space group Fm-3m) and Ge (space group Fd-3m).", "Magnetism: no moments. No lower state came from starting with parallel spins.", "Band gap (optB86b-vdW): none, so it is a metal. Its electrons could fill whole bands, but these overlap the next by at least 1.48 eV. The density of states at the Fermi level, averaged over about 0.1 eV, is 0.26 per eV per atom."]}, "run_times": {"this_calculation": ["VASP, optB86b-vdW single point, 4 runs (8 atoms): from 34 s (54 k-points, spin-polarised, light settings) to 1.8 min (200 k-points, spin-polarised, light settings) on 16 vCPUs (AMD EPYC), summing to 4.5 min.", "The learned potential PET-OMat, finite-difference Hessian to precondition DFT's relaxation, 2 runs (8 atoms): 8 to 10 s each on 4 vCPUs (AMD EPYC).", "VASP, optB86b-vdW relaxation, 2 runs (8 atoms): 3.0 min (350 k-points, 4 steps) and 3.1 min (144 k-points, 3 steps) on 16 vCPUs (AMD EPYC).", "VASP, optB86b-vdW single point with band energies (8 atoms, 350 k-points, bands at 176 k-points): 2.0 min on 16 vCPUs (AMD EPYC).", "Together these used 3.4 vCPU-hours."]}}